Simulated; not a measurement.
{"material": "amorphous SiO₂/largely crystalline HfO₂ with an oxide layer of 75% Ca and 25% Ra", "family": "dipole layers between amorphous silica and largely crystalline hafnia", "design": {"dopant": "Ca", "codopant": "Ra", "share": 25}, "added_cations_1e14_per_cm2": {"Ca": 5.44, "Ra": 1.81}, "method": "Learned potentials made this structure. NEP89 quenched the two films, and PET-MAD relaxed them, and then, with every mass set to 25 u, melted the middle of the stack at 5000 K, held it at 3200 K for 4.5 ps, cooled it to 1400 K in 9 ps and then to 100 K, and relaxed it. r²SCAN at 500 eV (PAW, Γ point, dipole correction) then relaxed it for up to 12 steps, towards 0.12 eV/Å. Atoms tagged 0 stayed where the potentials put them, and those tagged 2 moved as one body. The undoped stacks' and crystalline oxides' values were calculated beforehand in the DFT code, with the same PAW files. A threshold shift is the vacuum step of a blank, which is the same stack with a layer of HfO₂, less this stack's.", "check_against_measurements": "This method missed its check: for six elements, differences between mean shifts were 0.32 V off, where 0.25 was allowed and predicting no change gives 0.44. That supports a large change's direction, and not its size. The other quantities are unchecked. No measured shift was compared for Ca. No measured shift was compared for Ra.", "limits": "There is no silicon channel, gate metal or fixed charge, and the layer was put at the interface by hand. The potentials have no explicit long-range electrostatics. PET-MAD's energies favour large dipoles more than r²SCAN's do, so it probably exaggerates differences between layers. The slab's free faces can set its gap. The melt's height is fixed by an assumed volume for each oxide, which the added thickness mostly repeats.", "note": "This is one small glass. Its step scatters from glass to glass by 0.6 to 1.2 V, depending on the layer, so only the mean of many is a prediction. A state's shares are as the DFT code divides it among the atoms, and another division would give other shares.", "zero_of_the_shifts": "The blank only adds HfO₂ to HfO₂, which should shift nothing, yet its vacuum step lies 0.26 ± 0.05 V from that of the stack with no layer, for an unknown cause. So the zero of these shifts is unsure by about that much, and those from the blank were mostly more negative than the measured ones.", "threshold_shift_of_all_cells_V": {"mean": -1.107, "standard_error": 0.083, "cells": 127, "mean_from_the_stack_with_no_layer": -0.846}, "r2SCAN": {"vacuum_step_hafnia_less_silica_eV": 0.544, "slab_gap_eV": 4.012, "highest_filled_state_shares": {"Si": 0.01, "O": 0.94, "Hf": 0.03, "Ca": 0.01, "Ra": 0.01}, "lowest_empty_state_shares": {"Si": 0.0, "O": 0.47, "Hf": 0.53, "Ca": 0.0, "Ra": 0.0}, "threshold_shift_V": -0.941, "largest_force_left_eV_per_angstrom": 0.079, "dopants": {"Ca": {"effective_coordination_number": 5.21, "oxygen_bond_angstrom": 2.356, "share_of_its_oxygens_on_Si": 0.62, "share_of_its_oxygens_on_Hf": 0.62}, "Ra": {"effective_coordination_number": 5.15, "oxygen_bond_angstrom": 2.814, "share_of_its_oxygens_on_Si": 0.5, "share_of_its_oxygens_on_Hf": 0.7}}, "Si_O_Si_bridges": 36, "oxygens_on_one_Si": 24, "O_O_bonds": 0}, "structure_from_the_learned_potentials": {"cell_angstrom": [10.5, 10.5, 30.0], "elements": "Si O O Si Si Si Si O O Si Si O Si O O O O O O Si O O Si O O O O Si O Si O Si O O O O O O Si O O O Si O Si O Si Si O Si O Si Si O O Si O O O O O O O Si O Si O O O O O O O O O O Hf O O O O O O Hf Hf O Hf Hf Hf Hf O Hf O O Hf Hf Hf O O O O O O Hf Hf O O O O O O O Hf O O Hf O O O O O Hf O Hf O O O O O O O Hf O Hf O Hf Hf O O O Hf O Hf Hf O Ca Ca O O Ca O O O Ra Ca O Ca O Ca Ra", "tags": "1110011111001010100011011001101010001010101110000111001010011011011101011112112112111111121112112111212211211121221112212111221212211211211122111111111111111111", "positions_angstrom": [[6.182, 1.961, 12.977], [2.89, 5.917, 9.787], [2.152, 8.239, 13.797], [3.596, 3.694, 6.641], [5.059, 10.08, 8.461], [6.785, 7.869, 15.345], [2.193, 6.239, 11.212], [0.557, 2.526, 11.463], [0.254, 3.777, 17.346], [3.211, 5.788, 15.882], [6.963, 6.134, 8.228], [6.933, 4.547, 8.519], [0.898, 8.248, 12.769], [4.485, 0.013, 5.25], [7.123, 3.381, 10.777], [4.47, 0.942, 7.764], [5.793, 1.916, 14.558], [0.477, 1.61, 7.908], [4.698, 9.013, 7.313], [1.615, 8.083, 7.1], [5.764, 3.626, 12.786], [10.36, 6.159, 9.312], [4.222, 6.594, 6.594], [9.157, 5.912, 11.513], [9.352, 3.927, 9.799], [10.227, 4.294, 7.25], [6.672, 10.283, 8.627], [3.933, 0.371, 11.221], [3.495, 9.879, 12.464], [5.058, 1.201, 6.247], [6.014, 7.504, 13.94], [3.952, 9.093, 5.849], [9.915, 10.351, 9.692], [4.401, 7.62, 5.313], [2.312, 8.982, 5.89], [0.42, 6.954, 7.027], [3.24, 6.302, 12.423], [8.428, 6.353, 7.526], [3.732, 4.51, 9.643], [5.656, 6.439, 7.336], [2.616, 1.166, 10.618], [4.059, 3.789, 8.188], [1.856, 2.649, 10.582], [5.124, 1.276, 11.881], [7.852, 3.506, 9.361], [4.502, 2.638, 5.797], [7.608, 0.792, 7.728], [0.862, 3.185, 7.725], [8.03, 2.126, 8.6], [6.548, 7.393, 11.089], [1.033, 5.095, 11.443], [10.139, 5.108, 10.585], [9.959, 5.845, 7.766], [2.048, 3.235, 6.625], [10.332, 7.25, 13.447], [10.395, 0.1, 8.162], [6.971, 7.123, 9.521], [1.39, 3.783, 9.152], [3.802, 5.15, 5.992], [4.43, 9.988, 9.93], [5.114, 7.959, 11.417], [8.996, 0.065, 7.299], [8.32, 8.034, 14.881], [6.126, 4.449, 11.46], [0.916, 9.347, 7.9], [0.116, 2.432, 18.17], [5.138, 4.943, 10.306], [1.31, 7.667, 11.262], [6.688, 1.162, 6.412], [3.195, 3.536, 10.829], [2.917, 7.122, 7.508], [3.856, 7.318, 15.653], [0.521, 9.603, 19.852], [3.822, 5.323, 19.972], [8.515, 9.844, 20.061], [6.686, 0.323, 24.75], [2.066, 10.423, 14.169], [9.747, 2.343, 19.559], [8.616, 6.099, 23.11], [9.34, 6.29, 17.974], [3.558, 5.204, 17.402], [9.88, 4.059, 22.368], [4.004, 7.773, 18.589], [7.41, 5.809, 17.901], [9.55, 8.065, 18.993], [0.454, 9.795, 12.686], [5.27, 6.921, 20.08], [4.267, 8.969, 16.877], [0.122, 2.618, 21.336], [5.214, 5.899, 23.619], [9.044, 7.557, 20.978], [5.543, 2.365, 21.747], [3.367, 7.744, 21.15], [3.526, 9.49, 23.578], [6.614, 10.185, 20.002], [10.37, 6.056, 21.742], [7.553, 7.677, 22.403], [3.91, 2.711, 20.271], [6.686, 5.921, 11.925], [1.177, 3.962, 20.26], [6.598, 4.9, 24.593], [4.252, 2.361, 17.512], [0.318, 7.6, 22.873], [5.446, 9.942, 23.559], [3.644, 1.07, 18.876], [6.062, 8.58, 21.077], [7.36, 2.766, 22.66], [6.114, 6.211, 21.858], [6.143, 1.714, 19.91], [1.019, 8.054, 17.865], [1.938, 2.562, 22.494], [5.261, 10.272, 18.359], [2.69, 0.634, 22.322], [6.012, 7.97, 23.73], [9.314, 9.273, 17.444], [0.62, 10.238, 17.531], [6.249, 5.162, 19.435], [6.332, 0.355, 21.942], [4.572, 4.186, 22.596], [6.426, 4.067, 17.187], [3.46, 6.631, 24.121], [2.88, 4.251, 21.385], [1.547, 1.583, 18.454], [8.374, 6.732, 13.217], [8.495, 9.356, 23.021], [9.839, 0.891, 22.465], [7.709, 1.549, 12.795], [8.851, 2.486, 24.699], [8.311, 5.125, 14.268], [1.787, 5.725, 22.087], [4.406, 1.377, 23.146], [4.783, 4.063, 18.495], [1.585, 5.871, 15.823], [8.128, 1.015, 23.58], [3.898, 4.7, 14.912], [10.079, 9.443, 21.764], [8.252, 4.142, 23.794], [6.982, 7.519, 18.87], [0.766, 6.968, 20.043], [3.176, 10.457, 20.555], [2.41, 7.758, 22.877], [1.405, 9.689, 22.626], [4.13, 7.915, 13.175], [2.273, 8.441, 19.543], [9.926, 1.364, 17.124], [6.188, 4.608, 14.929], [1.251, 5.493, 18.258], [2.716, 9.93, 17.968], [6.616, 6.533, 16.24], [3.769, 2.43, 15.315], [0.833, 9.871, 15.622], [6.159, 9.134, 16.103], [7.803, 8.22, 11.686], [0.258, 3.905, 14.457], [0.004, 7.686, 15.803], [3.652, 10.216, 15.386], [9.557, 0.904, 11.684], [1.932, 1.839, 14.245], [9.508, 8.193, 10.142], [7.368, 1.012, 16.546]]}, "structure_after_r2SCAN": {"cell_angstrom": [10.5, 10.5, 30.0], "elements": "Si O O Si Si Si Si O O Si Si O Si O O O O O O Si O O Si O O O O Si O Si O Si O O O O O O Si O O O Si O Si O Si Si O Si O Si Si O O Si O O O O O O O Si O Si O O O O O O O O O O Hf O O O O O O Hf Hf O Hf Hf Hf Hf O Hf O O Hf Hf Hf O O O O O O Hf Hf O O O O O O O Hf O O Hf O O O O O Hf O Hf O O O O O O O Hf O Hf O Hf Hf O O O Hf O Hf Hf O Ca Ca O O Ca O O O Ra Ca O Ca O Ca Ra", "tags": "1110011111001010100011011001101010001010101110000111001010011011011101011112112112111111121112112111212211211121221112212111221212211211211122111111111111111111", "positions_angstrom": [[6.039, 1.962, 12.993], [2.794, 5.892, 9.8], [2.018, 8.235, 13.796], [3.596, 3.694, 6.641], [5.059, 10.08, 8.461], [6.556, 7.867, 15.375], [2.088, 6.198, 11.228], [0.485, 2.459, 11.419], [0.003, 3.854, 17.38], [2.98, 5.83, 15.934], [6.963, 6.134, 8.228], [6.933, 4.547, 8.519], [0.752, 8.195, 12.79], [4.485, 0.013, 5.25], [7.052, 3.374, 10.768], [4.47, 0.942, 7.764], [5.612, 1.967, 14.562], [0.477, 1.61, 7.908], [4.698, 9.013, 7.313], [1.615, 8.083, 7.1], [5.65, 3.631, 12.763], [10.339, 6.167, 9.309], [4.222, 6.594, 6.594], [9.052, 6.047, 11.45], [9.304, 3.95, 9.834], [10.227, 4.294, 7.25], [6.672, 10.283, 8.627], [3.84, 0.355, 11.201], [3.355, 9.866, 12.423], [5.058, 1.201, 6.247], [5.815, 7.509, 13.943], [3.952, 9.093, 5.849], [9.882, 10.344, 9.679], [4.401, 7.62, 5.313], [2.312, 8.982, 5.89], [0.42, 6.954, 7.027], [3.137, 6.274, 12.432], [8.428, 6.353, 7.526], [3.646, 4.489, 9.648], [5.656, 6.439, 7.336], [2.566, 1.154, 10.527], [4.059, 3.789, 8.188], [1.794, 2.627, 10.569], [4.989, 1.274, 11.898], [7.822, 3.501, 9.378], [4.502, 2.638, 5.797], [7.608, 0.792, 7.728], [0.862, 3.185, 7.725], [8.03, 2.126, 8.6], [6.428, 7.397, 11.071], [0.92, 5.062, 11.464], [10.043, 5.168, 10.604], [9.959, 5.845, 7.766], [2.048, 3.235, 6.625], [10.185, 7.215, 13.494], [10.395, 0.1, 8.162], [6.922, 7.132, 9.513], [1.39, 3.783, 9.152], [3.802, 5.15, 5.992], [4.416, 9.993, 9.921], [4.967, 7.913, 11.369], [8.996, 0.065, 7.299], [8.095, 8.024, 14.897], [6.043, 4.442, 11.444], [0.916, 9.347, 7.9], [-0.243, 2.515, 18.188], [5.064, 4.934, 10.281], [1.194, 7.619, 11.288], [6.688, 1.162, 6.412], [3.127, 3.522, 10.853], [2.917, 7.122, 7.508], [3.657, 7.339, 15.714], [0.091, 9.689, 19.879], [3.405, 5.37, 19.987], [8.067, 9.95, 20.044], [6.23, 0.429, 24.763], [1.836, 10.421, 14.181], [9.329, 2.462, 19.541], [8.159, 6.206, 23.123], [8.963, 6.321, 18.107], [3.317, 5.256, 17.448], [9.424, 4.165, 22.382], [3.572, 7.843, 18.621], [7.047, 5.812, 17.979], [9.167, 8.153, 19.003], [0.273, 9.728, 12.659], [4.854, 6.967, 20.082], [3.983, 9.007, 16.922], [-0.331, 2.73, 21.348], [4.757, 6.006, 23.633], [8.6, 7.671, 20.984], [5.079, 2.493, 21.776], [2.947, 7.831, 21.188], [3.07, 9.597, 23.591], [6.183, 10.317, 20.04], [9.918, 6.167, 21.758], [7.096, 7.784, 22.417], [3.432, 2.759, 20.321], [6.591, 5.924, 11.895], [0.727, 4.071, 20.284], [6.142, 5.007, 24.607], [3.842, 2.398, 17.533], [-0.138, 7.706, 22.887], [4.99, 10.048, 23.573], [3.197, 1.129, 18.889], [5.662, 8.66, 21.041], [6.904, 2.872, 22.673], [5.661, 6.307, 21.874], [5.708, 1.873, 19.918], [0.614, 8.138, 17.895], [1.482, 2.669, 22.508], [4.873, 10.332, 18.394], [2.234, 0.74, 22.336], [5.555, 8.076, 23.743], [8.942, 9.352, 17.438], [0.238, 10.311, 17.503], [5.866, 5.175, 19.518], [5.875, 0.461, 21.956], [4.116, 4.292, 22.61], [6.092, 4.059, 17.248], [3.003, 6.737, 24.135], [2.424, 4.352, 21.409], [1.143, 1.627, 18.529], [8.209, 6.747, 13.237], [8.038, 9.463, 23.034], [9.382, 0.997, 22.478], [7.548, 1.52, 12.778], [8.394, 2.593, 24.712], [8.108, 5.116, 14.209], [1.33, 5.832, 22.1], [3.95, 1.483, 23.159], [4.446, 4.056, 18.564], [1.358, 5.967, 15.899], [7.672, 1.121, 23.594], [3.622, 4.714, 14.953], [9.631, 9.551, 21.782], [7.796, 4.248, 23.808], [6.497, 7.525, 18.829], [0.364, 7.086, 20.078], [2.741, 10.516, 20.582], [1.953, 7.864, 22.891], [0.948, 9.796, 22.639], [3.985, 7.924, 13.134], [1.873, 8.55, 19.583], [9.586, 1.467, 17.108], [5.96, 4.59, 14.952], [0.947, 5.586, 18.316], [2.329, 9.99, 17.958], [6.422, 6.496, 16.223], [3.556, 2.419, 15.304], [0.554, 9.905, 15.603], [5.886, 9.108, 16.137], [7.641, 8.255, 11.698], [0.129, 3.963, 14.555], [-0.257, 7.705, 15.832], [3.39, 10.258, 15.425], [9.43, 0.905, 11.696], [1.728, 1.828, 14.217], [9.392, 8.199, 10.197], [6.982, 1.082, 16.74]]}, "run_times": ["melt and quench of 2 cells with the learned potential PET-MAD, 64 runs (160 atoms): 3,443 to 6,582 s each on 4 vCPUs (AMD EPYC, Intel Xeon).", "r²SCAN relaxation, 127 runs (160 atoms): 231 to 2,718 s each on 16 vCPUs (AMD EPYC, Intel Xeon).", "HSE06 single point, 4 runs (160 atoms): 812 to 946 s each on 16 vCPUs (Intel Xeon)."]}